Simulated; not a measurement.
{"formula": "Ca2VO4", "space_group": "Pbam", "property": "infrared spectrum", "method": {"name": "r²SCAN+U (U = 1 eV on V), from the harmonic vibrations at Γ and the Born charges, with those charges from Berry phases, and with the electronic permittivity in HSE06", "program": "dft", "known_error": "In our tests of r²SCAN on 200 measured infrared and Raman lines of 41 crystals, half of the frequencies were within 1.6% and nine in ten within 7%, soft ones worst, but no intensity was compared with a measurement; none of those tests was on a magnet."}, "notes": ["In our tests HSE06's electronic permittivity was 5% below the measured one in MnO, and 7 to 25% below PBEsol+U's in four oxides.", "By symmetry, the optical modes are 6Ag + 6B1g + 3B2g + 3B3g, seen in Raman spectra alone; 3B1u + 7B2u + 7B3u, seen in infrared spectra alone; and 4Au, seen in neither.", "The lines are at their harmonic, transverse frequencies, and a negative one is imaginary. Stability away from Γ wasn't calculated. Intensities are areas, averaged over directions and for a mole of the formula as it's written. A relative one has the largest as 100, and is null where symmetry forbids the line. Brackets give the direction of the field that is absorbed. Only the main shares of the kinetic energy are given. A line with no motion named may still stretch bonds.", "The remaining notes are on the crystal's structure and ground state.", "r²SCAN+U can choose the wrong magnetic order, or give one to a crystal that really has none.", "A U can give moments to a compound with one d electron that really has none, as it does the metal SrVO₃, and VO₂, whose ions really pair."], "caution": "Some of these results are doubtful; see the notes after them.", "values": {"infrared_active_lines": 17, "strongest_line_cm-1": null, "as_calculated_for_the_unstable_structure": {"strongest_line_cm-1": null, "its_intensity_km_per_mol": null, "total_intensity_km_per_mol": 6971, "highest_polar_longitudinal_frequency_cm-1": 780, "lines": [{"frequency_cm-1": -109, "symmetry": "B1u (∥ c)", "relative_intensity": 100, "raman_active": false, "kinetic_energy": "V 72%, O 19%", "motion": "stretches V–O"}, {"frequency_cm-1": -90, "symmetry": "Au", "relative_intensity": null, "raman_active": false, "kinetic_energy": "V 98%", "motion": "stretches V–O"}, {"frequency_cm-1": 156, "symmetry": "Ag", "relative_intensity": null, "raman_active": true, "kinetic_energy": "Ca 72%, O 28%"}, {"frequency_cm-1": 158, "symmetry": "B2u (∥ b)", "relative_intensity": 1, "raman_active": false, "kinetic_energy": "V 49%, O 34%, Ca 18%"}, {"frequency_cm-1": 159, "symmetry": "B2g", "relative_intensity": null, "raman_active": true, "kinetic_energy": "Ca 86%"}, {"frequency_cm-1": 166, "symmetry": "B3u (∥ a)", "relative_intensity": 0, "raman_active": false, "kinetic_energy": "Ca 86%"}, {"frequency_cm-1": 205, "symmetry": "B3g", "relative_intensity": null, "raman_active": true, "kinetic_energy": "Ca 99%"}, {"frequency_cm-1": 205, "symmetry": "Au", "relative_intensity": null, "raman_active": false, "kinetic_energy": "Ca 84%, O 15%"}, {"frequency_cm-1": 210, "symmetry": "B3u (∥ a)", "relative_intensity": 3, "raman_active": false, "kinetic_energy": "V 52%, O 44%"}, {"frequency_cm-1": 235, "symmetry": "Au", "relative_intensity": null, "raman_active": false, "kinetic_energy": "O 82%, Ca 16%"}, {"frequency_cm-1": 244, "symmetry": "Ag", "relative_intensity": null, "raman_active": true, "kinetic_energy": "Ca 93%"}, {"frequency_cm-1": 246, "symmetry": "B1g", "relative_intensity": null, "raman_active": true, "kinetic_energy": "Ca 71%, O 29%"}, {"frequency_cm-1": 251, "symmetry": "B2u (∥ b)", "relative_intensity": 48, "raman_active": false, "kinetic_energy": "Ca 51%, O 27%, V 21%"}, {"frequency_cm-1": 274, "symmetry": "B1u (∥ c)", "relative_intensity": 84, "raman_active": false, "kinetic_energy": "O 59%, Ca 40%"}, {"frequency_cm-1": 286, "symmetry": "B3u (∥ a)", "relative_intensity": 27, "raman_active": false, "kinetic_energy": "Ca 50%, O 28%, V 21%"}, {"frequency_cm-1": 312, "symmetry": "Ag", "relative_intensity": null, "raman_active": true, "kinetic_energy": "O 71%, Ca 29%"}, {"frequency_cm-1": 314, "symmetry": "B2u (∥ b)", "relative_intensity": 31, "raman_active": false, "kinetic_energy": "Ca 67%, O 27%"}, {"frequency_cm-1": 329, "symmetry": "B1g", "relative_intensity": null, "raman_active": true, "kinetic_energy": "O 78%, Ca 22%"}, {"frequency_cm-1": 345, "symmetry": "B1g", "relative_intensity": null, "raman_active": true, "kinetic_energy": "Ca 98%"}, {"frequency_cm-1": 347, "symmetry": "B3g", "relative_intensity": null, "raman_active": true, "kinetic_energy": "O 99%", "motion": "stretches V–O"}, {"frequency_cm-1": 349, "symmetry": "B2g", "relative_intensity": null, "raman_active": true, "kinetic_energy": "O 100%", "motion": "stretches V–O"}, {"frequency_cm-1": 378, "symmetry": "B3u (∥ a)", "relative_intensity": 39, "raman_active": false, "kinetic_energy": "O 85%"}, {"frequency_cm-1": 414, "symmetry": "B2u (∥ b)", "relative_intensity": 46, "raman_active": false, "kinetic_energy": "O 62%, V 36%", "motion": "stretches V–O"}, {"frequency_cm-1": 421, "symmetry": "Au", "relative_intensity": null, "raman_active": false, "kinetic_energy": "O 100%"}, {"frequency_cm-1": 424, "symmetry": "B3u (∥ a)", "relative_intensity": 56, "raman_active": false, "kinetic_energy": "O 51%, V 47%", "motion": "stretches V–O"}, {"frequency_cm-1": 424, "symmetry": "B3g", "relative_intensity": null, "raman_active": true, "kinetic_energy": "O 100%"}, {"frequency_cm-1": 440, "symmetry": "Ag", "relative_intensity": null, "raman_active": true, "kinetic_energy": "O 94%"}, {"frequency_cm-1": 442, "symmetry": "B2g", "relative_intensity": null, "raman_active": true, "kinetic_energy": "O 86%"}, {"frequency_cm-1": 443, "symmetry": "B1u (∥ c)", "relative_intensity": 13, "raman_active": false, "kinetic_energy": "O 89%"}, {"frequency_cm-1": 456, "symmetry": "B3u (∥ a)", "relative_intensity": 5, "raman_active": false, "kinetic_energy": "O 93%"}, {"frequency_cm-1": 457, "symmetry": "B2u (∥ b)", "relative_intensity": 15, "raman_active": false, "kinetic_energy": "O 71%, V 22%"}, {"frequency_cm-1": 470, "symmetry": "Ag", "relative_intensity": null, "raman_active": true, "kinetic_energy": "O 100%", "motion": "stretches V–O"}, {"frequency_cm-1": 485, "symmetry": "B2u (∥ b)", "relative_intensity": 0, "raman_active": false, "kinetic_energy": "O 85%"}, {"frequency_cm-1": 495, "symmetry": "B1g", "relative_intensity": null, "raman_active": true, "kinetic_energy": "O 99%"}, {"frequency_cm-1": 540, "symmetry": "B1g", "relative_intensity": null, "raman_active": true, "kinetic_energy": "O 97%"}, {"frequency_cm-1": 570, "symmetry": "B2u (∥ b)", "relative_intensity": 70, "raman_active": false, "kinetic_energy": "O 62%, V 30%", "motion": "stretches V–O"}, {"frequency_cm-1": 670, "symmetry": "Ag", "relative_intensity": null, "raman_active": true, "kinetic_energy": "O 100%", "motion": "stretches V–O"}, {"frequency_cm-1": 699, "symmetry": "B1g", "relative_intensity": null, "raman_active": true, "kinetic_energy": "O 95%", "motion": "stretches V–O"}, {"frequency_cm-1": 713, "symmetry": "B3u (∥ a)", "relative_intensity": 5, "raman_active": false, "kinetic_energy": "O 64%, V 35%", "motion": "stretches V–O"}]}}, "structure": {"cell": {"a": 5.657, "b": 9.229, "c": 3.188}, "sites": [["Ca", "4g", 0.0807, 0.3203, 0], ["V", "2b", 0, 0, 0.5], ["O", "4g", 0.2173, 0.0499, 0], ["O", "4h", 0.1223, 0.8149, 0.5]], "relaxed_in": "r²SCAN+U (U = 1 eV on V)", "starting_structure": "a calculated one from the Open Quantum Materials Database"}, "ground_state": {"method": "r²SCAN+U", "program": "dft", "energy_above_hull_meV_per_atom": 24, "magnetic_order": "ferromagnetic", "kind_of_order_is_decided_in_this_method": false}, "notes_on_the_results": {"notes": ["The mode at 109i cm⁻¹ would give the strongest line if its frequency were real. The second strongest line, at 274 cm⁻¹, is 84% as strong as the strongest, so a small error could make them change places. No line or strength counts as a value, since the structure is unstable.", "The Born charges, as means over directions and each element's atoms, are 2.46 for Ca, 4.78 for V and −2.42 for O.", "An imaginary frequency means that in r²SCAN+U the crystal would distort along that vibration. Moving the atoms along the vibration at 109i cm⁻¹ would lower the space group to Pba2.", "The remaining notes are on the crystal's structure and ground state.", "Another structure of this formula, one built by analogy with a form of Ca₂MnO₄, in space group I4_1/acd, lies 12 meV per atom below the crystal.", "The magnetic order is undecided, since the lowest states are too close to rank with confidence."]}, "run_times": {"this_property": ["r²SCAN+U finite-difference Γ-point phonons with their ground state (14 atoms, 135 k-points, spin-polarised): 3.7 min on 16 vCPUs (AMD EPYC).", "r²SCAN+U single point with Berry-phase polarisation (14 atoms, 180 k-points, spin-polarised): 67 s on 4 vCPUs (AMD EPYC).", "r²SCAN+U single point with Berry-phase polarisation, 14 runs (14 atoms, 180 k-points, spin-polarised): 25 to 48 s each on 16 vCPUs (AMD EPYC), summing to 8.8 min.", "HSE06 single point (14 atoms, 24 k-points, spin-polarised): 48 s on 16 vCPUs (AMD EPYC).", "HSE06 DFPT permittivity and Born charges with their ground state (14 atoms, 24 k-points, spin-polarised): 7.5 min on 16 vCPUs (AMD EPYC).", "Together these used 5.6 vCPU-hours."]}}